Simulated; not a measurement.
{"formula": "NaScVCl6", "space_group": "P-31c", "property": "relaxed structure and formation energy", "method": {"name": "r²SCAN+U (U = 1 eV on V)", "program": "dft", "known_error": "On oxides and halides with a U in our tests, it missed measured formation enthalpies by 0.03 eV per atom and volumes by 1% on average. Its competing phases and elements may have used any of our builds. Put on one zero, their energies agreed within 0.13 meV per atom in nine of ten, but about one magnetic run in fifty ended in another state."}, "notes": ["A learned potential took the relaxation's first steps, and DFT finished it. No distortion of lower symmetry was looked for, except any that an order of spins or orbitals brings, so the crystal may be unstable against one.", "The hull is built from a list of measured and predicted phases of these elements, in the same method. Most of those were relaxed by a learned potential and then loosely by DFT, which in a few left the potential's cell as it was.", "The energies of the metals with a U, and of O₂, F₂ and Cl₂, each have a shift that is fitted to measured formation enthalpies.", "The formation energy is relative to bcc Na, hcp Sc (ferromagnetic in r²SCAN, unlike the real metal; the moments lower that metal by about 40 meV per Sc atom), V's fitted energy and Cl₂'s fitted energy.", "Our list of phases has no other structure of this formula, so none was compared.", "In our tests on five chlorides and bromides, the gap in r²SCAN with a U was up to 1.5 eV too narrow.", "r²SCAN+U can choose the wrong magnetic order, or give one to a crystal that really has none."], "caution": "Some of these results are doubtful; see the notes after them.", "structure": {"cell": {"a": 6.389, "c": 12.326}, "sites": [["Na", "2b", 0, 0, 0], ["Sc", "2c", "1/3", "2/3", 0.25], ["V", "2d", "2/3", "1/3", 0.25], ["Cl", "12i", -0.0006, 0.3564, 0.6352]], "relaxed_in": "r²SCAN+U (U = 1 eV on V)", "before_relaxation": {"source": "a calculated one from the Alexandria database", "space_group": "P-31c", "cell": {"a": 6.363, "c": 12.732}, "sites": [["Na", "2b", 0, 0, 0], ["Sc", "2c", "1/3", "2/3", 0.25], ["V", "2d", "2/3", "1/3", 0.25], ["Cl", "12i", 0.0038, 0.3592, 0.6381]]}}, "values": {"formation_energy_eV_per_atom": -2.09, "energy_above_hull_meV_per_atom": 0, "band_gap_eV": 2.23, "gap_is_direct": false, "least_direct_gap_eV": 2.29, "density_g_per_cm3": 2.53, "volume_Å3_per_atom": 24.2, "magnetic_order": "ferromagnetic", "kind_of_order_is_decided_in_this_method": false, "net_moment_μB_per_formula_unit": 3.0, "dimensions_of_bonding": 3, "is_polar": false, "nearest_neighbours_Å": {"Sc–Cl": 2.5, "V–Cl": 2.5, "Na–Cl": 2.82}, "neighbours": {"Na": "6 Cl at 2.82 Å [NaCl₆ octahedron]", "Sc": "6 Cl at 2.50 Å [ScCl₆ octahedron, angles 85 to 93°]", "V": "6 Cl at 2.50 Å [VCl₆ octahedron, angles 85 to 93°]", "Cl": "1 Sc at 2.50 Å, 1 V at 2.50 Å (Sc–Cl–V 95°) and 1 Na at 2.82 Å"}, "shortest_distances_of_other_pairs_Å": {"Sc–V": 3.69}, "lowest_mixture_of_other_formulas": [{"formula": "NaScCl4", "space_group": "Pbcn", "share_of_atoms": 0.667, "formation_energy_eV_per_atom": -2.318, "structure_is_from": "the Materials Project"}, {"formula": "VCl2", "space_group": "P-3m1", "share_of_atoms": 0.333, "formation_energy_eV_per_atom": -1.615, "structure_is_from": "the Materials Project"}], "energy_above_that_mixture_meV_per_atom": -6}, "notes_on_the_results": {"notes": ["The lowest orders that were compared lie within 1 meV per magnetic atom of each other, so in this method the crystal would order only below about 10 K, if at all, unless other pairs of spins couple more strongly.", "Through its 6 Cl, Na shares corners with 6 Sc and 6 V. Through its 6 Cl, Sc shares edges with 3 V, and corners with 6 Na. Through its 6 Cl, V shares edges with 3 Sc, and corners with 6 Na.", "The relaxed crystal is itself among the listed phases, one from Alexandria.", "The magnetic order is undecided, since the lowest states are too close to rank with confidence.", "Occupations of the d shells' natural orbitals, out of 1 for each spin, with U = 1 eV on V: V, majority 0.99 × 2, 0.98, 0.16 × 2 and minority 0.13 × 2, 0.03 × 3.", "The band gap runs from the top of the valence bands at a point near k = (0.39, −0.2, 0.41) in the majority spin to the bottom of the conduction bands at M in the other. The least direct gap within one spin lies at a point near k = (0.54, −0.09, 0.49). Here k is in the reciprocal axes of the conventional cell."]}, "run_times": {"relaxation_and_ground_state": ["The learned potential PET-OMat, first guess at the structure, which DFT may not use (18 atoms): 6 s on 4 vCPUs (AMD EPYC).", "r²SCAN+U single point, 4 runs (18 atoms, 32 k-points): from 14 s (light settings) to 32 s (spin-polarised) on 4 vCPUs (Intel Xeon), summing to 99 s.", "r²SCAN+U single point, 6 runs (spin-polarised): from 14 s to 28 s (both of those: 36 atoms, 16 k-points, light settings) on 16 vCPUs (Intel Xeon), summing to 2.1 min.", "r²SCAN+U relaxation (18 atoms, 32 k-points, spin-polarised, 6 steps): 18 s on 16 vCPUs (Intel Xeon).", "r²SCAN+U single point with band energies, 3 runs (18 atoms, 108 k-points, spin-polarised): from 28 s (bands at 34 k-points) to 31 s (bands at 32 k-points) on 16 vCPUs (Intel Xeon), summing to 87 s.", "Together these used 68 vCPU-minutes."]}}